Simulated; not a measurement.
{"formula": "Ca2LaTaN4", "space_group": "Pmn2_1", "property": "orbital make-up of the electronic states", "method": {"name": "r²SCAN, with Löwdin's projections of the states", "program": "our DFT code", "known_error": "In our tests on 61 crystals, our DFT code and VASP agreed within 0.05 eV on a centre and 1 point on a share nine times in ten, but another choice of orbitals often changes a share by 10 to 60% of itself, and typically moves a centre by 0.1 eV, or by 0.3 for an early metal's d and 0.7 for a metal's p."}, "notes": ["Our DFT code projects the states on free atoms' orbitals, made orthogonal by Löwdin's method, and our own script averages over energy, so counts and shares are approximate.", "A shell's centre is the mean energy of the middle 80% of its filled states, over all its element's atoms, and its marks are the means around their 10% and 90% points. Its count includes its share of the bonds, so a formally empty shell has one too.", "What a shell has below the lowest energy that is counted, as in the 2s bands of N, O and F, is left out, so its count can be short.", "Energies are from the valence-band top, and states are counted down to −12 eV. A shell may have gaps between its marks, so its centre is a mean and needn't be a level. Weight in a distant band can pull a mark far out, and the centre too.", "The shares of the highest filled and the lowest empty state are means over any states that are degenerate with them. Those within 0.3 eV can differ, since a flatter band nearby can outweigh that state.", "The rest of the states lies in shells that aren't named, such as most elements' outer s, or in no orbital, as between the atoms. Most metals' empty p shells aren't projected on, so their neighbours' counts and shares take in part of that weight.", "The empty d shell of Ca is projected on for the shares, and not for the counts.", "The d shells of Ca and La are wide enough to take in part of the neighbours' states, so their weight in the filled states can be too high.", "The f shell of La is empty in the free atom, so its count is mixed in from other states, and its weight in the filled states depends much on the projection.", "r²SCAN puts the empty f levels of La too low, so their share of the lowest empty states can be too high.", "These states are calculated without spin–orbit coupling, which would split Ta 5d.", "The remaining notes are on the crystal's structure and ground state.", "The gap in r²SCAN is typically 20 to 30% too narrow, by our tests."], "structure": {"cell": {"a": 7.709, "b": 6.746, "c": 5.414}, "sites": [["Ca", "4b", 0.2468, 0.1661, 0], ["La", "2a", 0, 0.3498, 0.4983], ["Ta", "2a", 0, 0.6813, 0.0288], ["N", "2a", 0, 0.3929, 0.9641], ["N", "2a", 0, 0.6822, 0.3834], ["N", "4b", 0.2187, 0.8173, 0.9446]], "relaxed_in": "r²SCAN", "starting_structure": "a calculated one from the Alexandria database"}, "values": {"filled_shells": {"La 5d": {"electrons_per_atom": 1.6, "centre_eV": -1.96, "lower_mark_eV": -5.9, "upper_mark_eV": -0.7}, "La 4f": {"electrons_per_atom": 0.2, "centre_eV": -1.29, "lower_mark_eV": -2.7, "upper_mark_eV": -0.3}, "Ta 5d": {"electrons_per_atom": 3.1, "centre_eV": -2.48, "lower_mark_eV": -6.6, "upper_mark_eV": -1.8}, "N 2p": {"electrons_per_atom": 4.3, "centre_eV": -1.56, "lower_mark_eV": -2.8, "upper_mark_eV": -0.4}}, "shares_within_0.3_eV_of_the_valence_band_top_percent": {"N 2p": 84, "Ca 3d": 7, "La 5d": 3, "La 4f": 2, "Ta 5d": 1, "the rest": 5}, "shares_within_0.3_eV_of_the_conduction_band_bottom_percent": {"La 5d": 36, "Ca 3d": 31, "Ta 5d": 15, "N 2p": 8, "La 4f": 3, "the rest": 8}, "shares_of_the_highest_filled_state_percent": {"N 2p": 87, "Ca 3d": 5, "La 5d": 1, "the rest": 6}, "shares_of_the_lowest_empty_state_percent": {"La 5d": 39, "Ca 3d": 34, "Ta 5d": 14, "N 2p": 9, "La 4f": 1, "the rest": 4}}, "ground_state": {"method": "r²SCAN", "program": "our DFT code", "energy_above_hull_meV_per_atom": 0, "magnetic_order": "none"}, "run_times": {"this_property": ["Our DFT code, r²SCAN single point with density of states, 2 runs (16 atoms, 80 k-points, 720-point k-mesh for the density of states): 42 to 46 s each on 16 vCPUs (AMD EPYC).", "Of these, the runs added for the analysis of the shells (methods run: r²SCAN) used 11 vCPU-minutes.", "Of these, the runs added for the analysis of the band edges (methods run: r²SCAN) used 12 vCPU-minutes.", "A calculation may also rest on runs that weren't added for it."]}}